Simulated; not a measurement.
{"material": "Sc on ZnSe(001)", "family": "semiconductors under one contact", "design": {"semiconductor": "ZnSe", "face": "(001)", "contact": "Sc"}, "name": "Sc on ZnSe(001)", "semiconductor": "ZnSe", "semiconductor_face": "(001)", "contact": "Sc", "contact_structure": "hcp", "contact_space_group": "P6_3/mmc", "spin": "none, so any magnetic order is left out", "terminating_element": null, "segregated_element": null, "method": "Periodic cells of alternating semiconductor and contact, each with two interfaces and its own orientation of the contact, which takes the strain. The learned potential PET-MAD chose each cell's endings and arrangement. Our DFT code then relaxed all but the semiconductor's middle in r²SCAN (PAW, 480 eV). A barrier joins r²SCAN's Fermi level to the bulk's HSE06 band edges through the electrostatic potential in that middle, with spin–orbit coupling in the valence edge. It and the interface energy are means of the cell's two interfaces. The interface energy is against the bulk semiconductor and the strained contact, whose strain energy is the learned potential's, at the chemical potentials given, which are in the middle of any range that is left free, and against the pure element for any added atoms. That with no reservoir has each cell at the potentials that favour it least, of those that the two crystals allow. A relaxation has settled once its forces are under 0.12 eV/Å and the next step promises under 0.03 eV, or once they are under 0.35 eV/Å and two steps have gained under 0.03 eV.", "check_against_measurements": {"summary": "The calculated electron barriers were compared with 84 published values, for cleanly laid metals and a few silicides on 16 semiconductors, and their difference between two semiconductors under one contact was 0.42 eV off (root mean square), or 0.38 eV without two partly finished cases. Diamond, SiC, GaN and ZnO were then set aside, as their barriers had been 0.6 to 1.2 eV off in separate checks of changing the contact, and on the other eleven it was 0.30 eV off, against 0.58 eV for predicting none, with barriers that were 0.16 eV too low on average, and nearly 0.4 eV on ZnS, ZnTe and CdTe. The difference between two contacts on one III–V crystal was worse than predicting none, and so was that between two nitrides or other such compounds on Si or Ge. On Ge, counting a later comparison, six of the seven contacts that were calculated under 0.35 eV measure 0.49 to 0.60. The ordered alloys, InAs, GaSb, AlSb, AlP, BP, BAs, BeTe, CdSe, the polar faces of CdS, compound contacts on any of these but Si and Ge, hole barriers, interface energies and the effect of changing the face are unchecked.", "properties": {"electron barrier": {"bar": "missed, with an error in a change of 0.42 eV, against a bar of 0.40 and 1.50 for predicting no change, once two partly finished cases are counted", "least_change_taken_as_resolved": "0.45 eV"}}, "failed": {"a barrier's change between two contacts on one III–V crystal": "an error in a change of 0.22 eV, against a bar of 0.40 and 0.17 for predicting no change", "a barrier's change between two nitrides or other such compounds on Si or Ge": "an error in a change of 0.36 eV, against a bar of 0.40 and 0.26 for predicting no change"}}, "notes": ["every interface is clean and at 0 K; the search lets the outer 3 to 4 Å of each crystal mix, which for a reactive metal can take up most or all of the contact, as that may be only 11 Å thick", "the search is short and can miss the lowest arrangement, and the barriers have no image lowering or band bending", "the k-mesh is shifted to leave out the zone's centre, so states at a band's very edge aren't sampled; a negative barrier means that the Fermi level lies in the band, and its size is rough", "VASP supplied the band edges' small steps from the k-mesh to the true extrema, and the spin–orbit shift"], "caution": "Some of these results are doubtful; see the notes after them.", "electron_barrier_eV": 0.63, "hole_barrier_eV": 1.66, "hse06_band_gap_eV": 2.29, "interface_energy_J_per_m2": -2.45, "interface_energy_with_no_reservoir_J_per_m2": -1.68, "values_are": "means over the cells", "cells_without_a_result": 0, "barrier_standard_error_eV": 0.26, "barrier_standard_error_is": "from the difference between a cell's two interfaces", "chemical_potentials_against_the_elements_eV": {"Zn": -0.85, "Se": -0.85, "Sc": 0.0}, "cells": [{"contact_face": "(0001)", "contact_strains_percent": [2.1, -1.7], "area_angstrom2": 48.2, "formula": "Sc29Se30Zn24", "electron_barrier_eV": 0.88, "hole_barrier_eV": 1.41, "interface_energy_J_per_m2": -2.6, "rough_electron_barriers_at_the_semiconductors_upper_and_lower_faces_from_the_field_in_its_middle_eV": [0.35, 1.4], "k_mesh": [6, 4, 1], "largest_force_eV_per_angstrom": 0.055, "relaxation_settled": true, "thickest_mixed_layer_angstrom": 4.4, "contact_atoms": 29, "contact_atoms_over_3.6_angstrom_from_the_semiconductors": 10, "structure_from_the_learned_potential": {"lattice_angstrom": [[4.007, 4.007, 0.0], [-8.015, 4.007, 0.0], [-1.753, 2.343, 40.789]], "species": ["Sc", "Sc", "Sc", "Sc", "Sc", "Se", "Zn", "Zn", "Sc", "Sc", "Sc", "Se", "Zn", "Se", "Se", "Sc", "Sc", "Se", "Se", "Se", "Zn", "Zn", "Zn", "Se", "Se", "Se", "Zn", "Zn", "Zn", "Se", "Se", "Se", "Zn", "Zn", "Zn", "Se", "Se", "Se", "Zn", "Zn", "Zn", "Se", "Se", "Se", "Zn", "Zn", "Zn", "Se", "Se", "Se", "Zn", "Zn", "Zn", "Se", "Se", "Se", "Zn", "Zn", "Se", "Se", "Sc", "Se", "Sc", "Sc", "Sc", "Se", "Zn", "Se", "Sc", "Sc", "Sc", "Sc", "Sc", "Sc", "Sc", "Sc", "Sc", "Sc", "Sc", "Sc", "Sc", "Sc", "Sc"], "cartesian_positions_angstrom": [[-4.93, 6.873, -16.516], [-2.498, 4.592, -16.497], [-5.732, 3.782, -16.517], [0.659, 5.407, -16.457], [-0.231, 2.156, -16.419], [1.558, 1.7, -14.542], [-2.814, 6.433, -14.437], [-2.27, 2.819, -14.34], [3.113, 4.264, -13.521], [-4.427, 4.453, -13.418], [-0.648, 5.116, -13.32], [1.028, 3.822, -11.873], [-3.142, 6.376, -11.823], [-4.639, 2.911, -11.335], [0.092, 0.811, -11.12], [-2.276, 1.792, -10.206], [-5.706, 6.007, -10.165], [-2.011, 3.951, -8.715], [-5.977, 4.105, -8.43], [1.976, 3.952, -8.379], [-3.937, 3.99, -7.142], [-0.174, 3.975, -7.102], [-7.924, 4.034, -7.006], [-3.983, 5.993, -5.67], [-0.018, 2.026, -5.635], [-0.006, 5.992, -5.693], [-2.004, 2.004, -4.25], [-2.004, 6.011, -4.25], [2.004, 2.004, -4.25], [-2.004, 4.007, -2.834], [-6.011, 4.007, -2.834], [2.004, 4.007, -2.834], [0.0, 0.0, -1.417], [0.0, 4.007, -1.417], [-4.007, 4.007, -1.417], [0.0, 2.004, 0.0], [0.0, 6.011, 0.0], [-4.007, 6.011, 0.0], [-2.004, 6.011, 1.417], [2.004, 2.004, 1.417], [-2.004, 2.004, 1.417], [-6.011, 4.007, 2.834], [2.004, 4.007, 2.834], [-2.004, 4.007, 2.834], [0.0, 4.007, 4.25], [-4.007, 4.007, 4.25], [-8.014, 4.007, 4.25], [-0.034, 6.023, 5.709], [-3.975, 5.998, 5.701], [-0.006, 2.003, 5.665], [-6.009, 5.891, 7.023], [-2.008, 2.125, 7.043], [-2.009, 5.996, 7.184], [1.986, 4.003, 8.276], [-5.941, 4.006, 8.612], [-2.056, 3.999, 8.654], [3.884, 4.05, 9.618], [0.142, 4.18, 9.699], [-0.016, 2.023, 11.177], [-3.931, 5.968, 11.228], [-5.848, 3.956, 11.38], [-0.07, 5.956, 11.437], [-2.154, 3.909, 11.44], [0.153, 1.808, 13.801], [-3.976, 6.09, 13.865], [-1.877, 4.107, 14.2], [-5.863, 3.921, 14.285], [1.973, 3.765, 14.4], [-3.356, 3.24, 16.27], [-0.066, 3.884, 16.366], [-5.747, 5.534, 16.492], [-2.395, 6.271, 16.575], [-0.738, 0.605, 16.588], [-5.098, 3.673, 19.073], [-1.896, 4.436, 19.02], [0.528, 2.101, 19.063], [-4.277, 6.868, 19.097], [1.278, 5.286, 18.969], [-2.43, 6.335, 21.698], [-3.244, 3.126, 21.714], [-0.851, 0.738, 21.649], [-5.648, 5.541, 21.694], [-0.054, 3.94, 21.669]]}, "structure_relaxed_in_r2scan": {"lattice_angstrom": [[4.007, 4.007, 0.0], [-8.015, 4.007, 0.0], [-1.709, 2.381, 40.721]], "species": ["Sc", "Sc", "Sc", "Sc", "Sc", "Se", "Zn", "Zn", "Sc", "Sc", "Sc", "Se", "Zn", "Se", "Se", "Sc", "Sc", "Se", "Se", "Se", "Zn", "Zn", "Zn", "Se", "Se", "Se", "Zn", "Zn", "Zn", "Se", "Se", "Se", "Zn", "Zn", "Zn", "Se", "Se", "Se", "Zn", "Zn", "Zn", "Se", "Se", "Se", "Zn", "Zn", "Zn", "Se", "Se", "Se", "Zn", "Zn", "Zn", "Se", "Se", "Se", "Zn", "Zn", "Se", "Se", "Sc", "Se", "Sc", "Sc", "Sc", "Se", "Zn", "Se", "Sc", "Sc", "Sc", "Sc", "Sc", "Sc", "Sc", "Sc", "Sc", "Sc", "Sc", "Sc", "Sc", "Sc", "Sc"], "cartesian_positions_angstrom": [[-4.959, 6.847, -16.484], [-2.51, 4.588, -16.481], [-5.761, 3.779, -16.521], [0.653, 5.392, -16.427], [-0.258, 2.146, -16.39], [1.535, 1.668, -14.522], [-2.798, 6.445, -14.427], [-2.219, 2.868, -14.343], [3.121, 4.256, -13.511], [-4.443, 4.469, -13.429], [-0.565, 5.17, -13.367], [1.028, 3.805, -11.881], [-3.111, 6.417, -11.848], [-4.627, 2.894, -11.332], [0.1, 0.811, -11.106], [-2.261, 1.784, -10.223], [-5.702, 6.037, -10.172], [-2.018, 3.929, -8.697], [-5.974, 4.121, -8.429], [1.973, 3.961, -8.364], [-3.935, 3.988, -7.144], [-0.176, 3.969, -7.106], [-7.919, 4.036, -7.012], [-3.984, 5.995, -5.66], [-0.017, 2.025, -5.624], [-0.007, 5.993, -5.682], [-2.004, 2.004, -4.25], [-2.004, 6.011, -4.25], [2.004, 2.004, -4.25], [-2.004, 4.007, -2.834], [-6.011, 4.007, -2.834], [2.004, 4.007, -2.834], [0.0, 0.0, -1.417], [0.0, 4.007, -1.417], [-4.007, 4.007, -1.417], [0.0, 2.004, 0.0], [0.0, 6.011, 0.0], [-4.007, 6.011, 0.0], [-2.004, 6.011, 1.417], [2.004, 2.004, 1.417], [-2.004, 2.004, 1.417], [-6.011, 4.007, 2.834], [2.004, 4.007, 2.834], [-2.004, 4.007, 2.834], [0.0, 4.007, 4.25], [-4.007, 4.007, 4.25], [-8.014, 4.007, 4.25], [-0.03, 6.025, 5.699], [-3.971, 5.999, 5.691], [0.0, 2.004, 5.656], [-6.006, 5.893, 7.032], [-1.999, 2.134, 7.051], [-2.008, 5.999, 7.197], [1.996, 4.009, 8.285], [-5.929, 4.012, 8.598], [-2.046, 4.005, 8.631], [3.896, 4.042, 9.644], [0.145, 4.17, 9.72], [-0.004, 2.024, 11.173], [-3.917, 5.96, 11.22], [-5.81, 3.928, 11.396], [-0.033, 5.953, 11.45], [-2.156, 3.907, 11.462], [0.125, 1.821, 13.791], [-4.019, 6.066, 13.854], [-1.83, 4.123, 14.196], [-5.962, 3.954, 14.286], [1.962, 3.748, 14.435], [-3.342, 3.278, 16.227], [-0.067, 3.879, 16.374], [-5.758, 5.528, 16.487], [-2.419, 6.28, 16.56], [-0.736, 0.585, 16.614], [-5.11, 3.672, 19.08], [-1.896, 4.428, 19.016], [0.546, 2.1, 19.111], [-4.27, 6.862, 19.126], [1.28, 5.296, 18.964], [-2.433, 6.318, 21.635], [-3.245, 3.114, 21.659], [-0.857, 0.731, 21.58], [-5.643, 5.514, 21.663], [-0.057, 3.94, 21.597]]}}, {"contact_face": "(0001)", "contact_strains_percent": [-1.7, -5.4], "area_angstrom2": 80.3, "formula": "Sc61Se48Zn40", "electron_barrier_eV": 0.39, "hole_barrier_eV": 1.9, "interface_energy_J_per_m2": -2.3, "rough_electron_barriers_at_the_semiconductors_upper_and_lower_faces_from_the_field_in_its_middle_eV": [0.47, 0.32], "k_mesh": [6, 2, 1], "largest_force_eV_per_angstrom": 0.056, "relaxation_settled": true, "thickest_mixed_layer_angstrom": 4.1, "contact_atoms": 61, "contact_atoms_over_3.6_angstrom_from_the_semiconductors": 27, "structure_from_the_learned_potential": {"lattice_angstrom": [[4.007, 4.007, 0.0], [-12.022, 8.015, 0.0], [0.926, -3.827, 42.691]], "species": ["Sc", "Sc", "Sc", "Sc", "Sc", "Sc", "Sc", "Sc", "Sc", "Se", "Zn", "Se", "Se", "Sc", "Sc", "Sc", "Sc", "Sc", "Sc", "Zn", "Se", "Se", "Se", "Se", "Sc", "Sc", "Zn", "Zn", "Zn", "Se", "Se", "Se", "Se", "Se", "Zn", "Zn", "Zn", "Zn", "Zn", "Se", "Se", "Se", "Se", "Se", "Zn", "Zn", "Zn", "Zn", "Zn", "Se", "Se", "Se", "Se", "Se", "Zn", "Zn", "Zn", "Zn", "Zn", "Se", "Se", "Se", "Se", "Se", "Zn", "Zn", "Zn", "Zn", "Zn", "Se", "Se", "Se", "Se", "Se", "Zn", "Zn", "Zn", "Zn", "Zn", "Se", "Se", "Se", "Se", "Se", "Zn", "Zn", "Zn", "Zn", "Zn", "Se", "Se", "Se", "Se", "Se", "Zn", "Sc", "Sc", "Se", "Se", "Zn", "Se", "Zn", "Sc", "Sc", "Zn", "Sc", "Sc", "Sc", "Sc", "Se", "Zn", "Se", "Se", "Sc", "Sc", "Sc", "Sc", "Sc", "Sc", "Sc", "Sc", "Sc", "Sc", "Sc", "Sc", "Sc", "Sc", "Sc", "Sc", "Sc", "Sc", "Sc", "Sc", "Sc", "Sc", "Sc", "Sc", "Sc", "Sc", "Sc", "Sc", "Sc", "Sc", "Sc", "Sc", "Sc", "Sc", "Sc", "Sc"], "cartesian_positions_angstrom": [[-1.577, 2.89, -16.483], [-2.715, 8.014, -16.35], [-5.99, 7.36, -16.298], [1.881, 3.819, -16.285], [-3.846, 5.081, -16.233], [-8.952, 6.381, -16.227], [-0.444, 5.869, -16.139], [-8.134, 9.568, -16.019], [0.775, 0.876, -15.99], [0.013, 3.456, -14.442], [-6.592, 5.689, -14.305], [-2.359, 5.954, -14.254], [-6.152, 9.23, -14.141], [-1.823, 1.569, -13.531], [-4.34, 7.429, -13.382], [-4.791, 3.895, -13.29], [-8.198, 7.632, -13.235], [-7.434, 11.362, -13.156], [1.839, 2.15, -13.116], [-7.062, 5.241, -11.852], [0.232, 5.927, -11.64], [-0.022, 1.438, -11.356], [-4.471, 5.73, -11.3], [-8.129, 9.594, -11.273], [-2.108, 6.395, -10.45], [-5.571, 9.998, -10.357], [-2.041, 2.039, -9.896], [1.921, 1.939, -9.785], [-6.603, 6.137, -9.666], [-1.987, 4.156, -8.703], [1.958, 4.003, -8.532], [-10.015, 7.887, -8.512], [-5.969, 8.147, -8.474], [-6.008, 4.01, -8.411], [-3.918, 4.003, -7.115], [-0.064, 4.027, -7.121], [3.966, 3.993, -7.084], [-8.01, 8.044, -7.058], [-3.995, 7.983, -6.99], [-0.011, 2.012, -5.72], [-8.007, 6.03, -5.671], [-8.026, 10.03, -5.669], [0.012, 6.012, -5.703], [-4.003, 5.97, -5.664], [-6.011, 10.018, -4.25], [-2.004, 6.011, -4.25], [-6.011, 6.011, -4.25], [2.004, 2.004, -4.25], [-2.004, 2.004, -4.25], [-10.018, 8.014, -2.834], [-2.004, 8.014, -2.834], [-6.011, 8.014, -2.834], [2.004, 4.007, -2.834], [-2.004, 4.007, -2.834], [-4.007, 8.014, -1.417], [0.0, 4.007, -1.417], [-4.007, 4.007, -1.417], [-8.014, 8.014, -1.417], [0.0, 0.0, -1.417], [-8.014, 6.011, 0.0], [0.0, 6.011, 0.0], [-4.007, 6.011, 0.0], [-8.014, 10.018, 0.0], [0.0, 2.004, 0.0], [-2.004, 6.011, 1.417], [2.004, 2.004, 1.417], [-2.004, 2.004, 1.417], [-6.011, 6.011, 1.417], [-6.011, 10.018, 1.417], [-2.004, 8.014, 2.834], [2.004, 4.007, 2.834], [-2.004, 4.007, 2.834], [-6.011, 8.014, 2.834], [-10.018, 8.014, 2.834], [0.0, 4.007, 4.25], [-8.014, 8.014, 4.25], [0.0, 0.0, 4.25], [-4.007, 4.007, 4.25], [-4.007, 8.014, 4.25], [0.015, 6.017, 5.679], [-8.065, 10.025, 5.673], [0.002, 2.021, 5.633], [-4.004, 5.987, 5.714], [-8.01, 5.995, 5.717], [-6.057, 10.003, 7.04], [1.956, 2.157, 7.068], [-1.968, 2.02, 7.055], [-1.991, 5.97, 7.101], [-5.994, 5.895, 7.147], [-10.331, 8.103, 8.381], [-6.037, 7.977, 8.471], [-1.588, 3.976, 8.513], [1.991, 4.121, 8.604], [-1.929, 7.879, 8.633], [-8.244, 8.05, 9.372], [-3.64, 3.443, 9.909], [-0.112, 0.368, 10.38], [-8.2, 5.977, 10.862], [-4.172, 5.88, 10.897], [1.21, 4.744, 11.1], [-7.902, 9.854, 11.138], [-0.937, 3.256, 11.124], [-6.03, 7.718, 11.192], [-2.401, 8.119, 11.396], [-0.307, 6.454, 12.451], [2.062, 2.518, 12.782], [-5.677, 10.158, 13.08], [-2.932, 5.039, 13.081], [-1.555, 1.759, 13.218], [-11.296, 8.321, 13.534], [-0.12, 4.214, 13.582], [-3.717, 7.904, 13.787], [-7.343, 7.793, 13.805], [-1.126, 7.312, 15.117], [-7.239, 5.727, 15.689], [-9.387, 8.004, 15.694], [0.438, 2.22, 15.694], [-8.509, 11.178, 15.73], [-1.939, 4.178, 15.846], [1.093, 5.247, 15.923], [-4.073, 6.373, 15.92], [-6.179, 8.828, 15.994], [-9.814, 9.762, 18.359], [-6.719, 10.67, 18.405], [-0.053, 3.916, 18.471], [-0.936, 0.86, 18.379], [-2.206, 6.172, 18.37], [-3.2, 3.087, 18.466], [-4.469, 8.368, 18.472], [-5.408, 5.246, 18.374], [-7.611, 7.503, 18.416], [-8.512, 11.068, 21.095], [-9.386, 7.941, 21.09], [1.271, 5.268, 21.093], [0.394, 2.134, 21.076], [-4.983, 3.484, 21.093], [-1.847, 4.364, 21.114], [-7.177, 5.714, 21.12], [-4.074, 6.592, 21.104], [-6.278, 8.836, 21.113], [-9.842, 9.711, 23.725], [-6.697, 10.64, 23.793], [-0.021, 3.911, 23.776], [-0.962, 0.885, 23.786], [-2.292, 6.146, 23.77], [-3.222, 3.046, 23.775], [-4.477, 8.45, 23.887], [-5.413, 5.304, 23.812], [-7.546, 7.545, 23.825]]}, "structure_relaxed_in_r2scan": {"lattice_angstrom": [[4.007, 4.007, 0.0], [-12.022, 8.015, 0.0], [0.922, -3.851, 42.587]], "species": ["Sc", "Sc", "Sc", "Sc", "Sc", "Sc", "Sc", "Sc", "Sc", "Se", "Zn", "Se", "Se", "Sc", "Sc", "Sc", "Sc", "Sc", "Sc", "Zn", "Se", "Se", "Se", "Se", "Sc", "Sc", "Zn", "Zn", "Zn", "Se", "Se", "Se", "Se", "Se", "Zn", "Zn", "Zn", "Zn", "Zn", "Se", "Se", "Se", "Se", "Se", "Zn", "Zn", "Zn", "Zn", "Zn", "Se", "Se", "Se", "Se", "Se", "Zn", "Zn", "Zn", "Zn", "Zn", "Se", "Se", "Se", "Se", "Se", "Zn", "Zn", "Zn", "Zn", "Zn", "Se", "Se", "Se", "Se", "Se", "Zn", "Zn", "Zn", "Zn", "Zn", "Se", "Se", "Se", "Se", "Se", "Zn", "Zn", "Zn", "Zn", "Zn", "Se", "Se", "Se", "Se", "Se", "Zn", "Sc", "Sc", "Se", "Se", "Zn", "Se", "Zn", "Sc", "Sc", "Zn", "Sc", "Sc", "Sc", "Sc", "Se", "Zn", "Se", "Se", "Sc", "Sc", "Sc", "Sc", "Sc", "Sc", "Sc", "Sc", "Sc", "Sc", "Sc", "Sc", "Sc", "Sc", "Sc", "Sc", "Sc", "Sc", "Sc", "Sc", "Sc", "Sc", "Sc", "Sc", "Sc", "Sc", "Sc", "Sc", "Sc", "Sc", "Sc", "Sc", "Sc", "Sc", "Sc", "Sc"], "cartesian_positions_angstrom": [[-1.635, 2.868, -16.521], [-2.769, 7.993, -16.389], [-6.015, 7.316, -16.36], [1.846, 3.794, -16.285], [-3.898, 5.06, -16.213], [-8.997, 6.348, -16.201], [-0.467, 5.843, -16.115], [-8.203, 9.523, -16.005], [0.709, 0.862, -15.937], [-0.029, 3.425, -14.468], [-6.559, 5.697, -14.325], [-2.378, 5.991, -14.254], [-6.218, 9.095, -14.237], [-1.734, 1.565, -13.504], [-4.336, 7.447, -13.326], [-4.77, 3.93, -13.257], [-8.175, 7.593, -13.156], [-7.396, 11.268, -13.132], [1.815, 2.078, -13.188], [-7.002, 5.254, -11.871], [0.233, 5.929, -11.651], [0.005, 1.421, -11.319], [-4.431, 5.738, -11.228], [-8.081, 9.545, -11.222], [-2.089, 6.434, -10.446], [-5.552, 10.106, -10.338], [-2.01, 2.064, -9.945], [1.944, 1.955, -9.81], [-6.606, 6.156, -9.68], [-1.975, 4.155, -8.683], [1.966, 4.024, -8.533], [-10.011, 7.948, -8.45], [-5.962, 8.172, -8.463], [-6.015, 4.046, -8.385], [-3.908, 4.009, -7.136], [-0.056, 4.027, -7.132], [3.96, 4.001, -7.086], [-7.985, 8.057, -7.062], [-4.011, 7.99, -6.999], [-0.011, 2.019, -5.698], [-8.006, 6.038, -5.65], [-8.024, 10.039, -5.648], [0.013, 6.017, -5.69], [-4.0, 5.974, -5.649], [-6.011, 10.018, -4.25], [-2.004, 6.011, -4.25], [-6.011, 6.011, -4.25], [2.004, 2.004, -4.25], [-2.004, 2.004, -4.25], [-10.018, 8.014, -2.834], [-2.004, 8.014, -2.834], [-6.011, 8.014, -2.834], [2.004, 4.007, -2.834], [-2.004, 4.007, -2.834], [-4.007, 8.014, -1.417], [0.0, 4.007, -1.417], [-4.007, 4.007, -1.417], [-8.014, 8.014, -1.417], [0.0, 0.0, -1.417], [-8.014, 6.011, 0.0], [0.0, 6.011, 0.0], [-4.007, 6.011, 0.0], [-8.014, 10.018, 0.0], [0.0, 2.004, 0.0], [-2.004, 6.011, 1.417], [2.004, 2.004, 1.417], [-2.004, 2.004, 1.417], [-6.011, 6.011, 1.417], [-6.011, 10.018, 1.417], [-2.004, 8.014, 2.834], [2.004, 4.007, 2.834], [-2.004, 4.007, 2.834], [-6.011, 8.014, 2.834], [-10.018, 8.014, 2.834], [0.0, 4.007, 4.25], [-8.014, 8.014, 4.25], [0.0, 0.0, 4.25], [-4.007, 4.007, 4.25], [-4.007, 8.014, 4.25], [0.013, 6.016, 5.672], [-8.067, 10.024, 5.66], [-0.005, 2.017, 5.626], [-4.0, 5.993, 5.705], [-8.001, 5.988, 5.709], [-6.057, 9.982, 7.046], [1.949, 2.167, 7.093], [-1.971, 2.008, 7.084], [-1.994, 5.969, 7.128], [-5.983, 5.885, 7.183], [-10.341, 8.088, 8.362], [-6.054, 7.972, 8.467], [-1.586, 3.967, 8.502], [1.995, 4.113, 8.629], [-1.901, 7.879, 8.65], [-8.268, 8.045, 9.407], [-3.615, 3.467, 9.96], [-0.062, 0.363, 10.416], [-8.236, 5.974, 10.872], [-4.149, 5.937, 10.853], [1.256, 4.744, 11.116], [-7.922, 9.84, 11.161], [-0.915, 3.244, 11.07], [-6.039, 7.707, 11.216], [-2.4, 8.165, 11.43], [-0.29, 6.561, 12.558], [2.084, 2.544, 12.813], [-5.696, 10.15, 13.095], [-2.96, 5.13, 13.038], [-1.533, 1.801, 13.173], [-11.296, 8.336, 13.52], [-0.139, 4.252, 13.469], [-3.722, 7.916, 13.813], [-7.3, 7.726, 13.809], [-1.188, 7.322, 15.135], [-7.3, 5.748, 15.723], [-9.37, 8.055, 15.634], [0.468, 2.268, 15.654], [-8.492, 11.212, 15.748], [-1.955, 4.121, 15.748], [1.055, 5.253, 15.88], [-4.108, 6.345, 15.931], [-6.234, 8.846, 16.0], [-9.763, 9.802, 18.355], [-6.672, 10.717, 18.441], [-0.028, 3.934, 18.45], [-0.919, 0.907, 18.374], [-2.143, 6.179, 18.309], [-3.178, 3.142, 18.453], [-4.462, 8.342, 18.464], [-5.423, 5.239, 18.338], [-7.598, 7.51, 18.429], [-8.522, 11.062, 21.096], [-9.384, 7.931, 21.061], [1.263, 5.262, 21.003], [0.393, 2.11, 21.005], [-5.023, 3.467, 21.06], [-1.85, 4.354, 21.066], [-7.214, 5.686, 21.052], [-4.105, 6.548, 21.001], [-6.294, 8.812, 21.028], [-9.826, 9.696, 23.596], [-6.678, 10.646, 23.677], [0.039, 3.938, 23.636], [-0.926, 0.926, 23.69], [-2.289, 6.134, 23.641], [-3.21, 3.044, 23.618], [-4.421, 8.472, 23.793], [-5.388, 5.33, 23.7], [-7.493, 7.566, 23.743]]}}], "notes_on_the_results": {"notes": ["in cells 1 and 2 the two interfaces together are rich in the semiconductor's anions, as the search could choose among a face's endings and add atoms; a real contact with fewer to draw on could have another barrier", "in all of its cells the two crystals have mixed, so the interface isn't abrupt: the barrier there is that of the mixed layer found, and not of the contact's own crystal and face, and the interface energy includes the heat of that reaction, as far as this thin cell and short search let it go", "the search could add or remove atoms at the chemical potentials given, as if from a reservoir, and the interface energy includes what that gained; had the two crystals been their only source, with pure elements left over, the same cells would give −1.68 J/m², or less if those elements reacted in turn", "the calculated gap is 0.2 to 0.4 eV narrower than the measured one"]}, "run_times": ["structure search with the learned potential PET-MAD, 2 runs (83 to 149 atoms): 242 to 675 s each on 16 vCPUs (AMD EPYC).", "r²SCAN relaxation in our DFT code, 2 runs (83 to 149 atoms): 113 to 428 s each on 16 vCPUs (AMD EPYC).", "r²SCAN single point in our DFT code (83 atoms): 483 s on 16 vCPUs (AMD EPYC).", "r²SCAN single point in our DFT code (149 atoms): 166 s on 60 vCPUs (AMD EPYC)."]}